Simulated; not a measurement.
{"formula": "Co3S4", "space_group": "C2/m", "property": "orbital make-up of the electronic states", "method": {"name": "r²SCAN, with Löwdin's projections of the states", "program": "our DFT code", "known_error": "In our tests on 61 crystals, our DFT code and VASP agreed within 0.05 eV on a centre and 1 point on a share nine times in ten, but another choice of orbitals often changes a share by 10 to 60% of itself, and typically moves a centre by 0.1 eV, or by 0.3 for an early metal's d and 0.7 for a metal's p."}, "notes": ["Our DFT code projects the states on free atoms' orbitals, made orthogonal by Löwdin's method, and our own script averages over energy, so counts and shares are approximate.", "A shell's centre is the mean energy of the middle 80% of its filled states, over all its element's atoms, and its marks are the means around their 10% and 90% points. Its count includes its share of the bonds, so a formally empty shell has one too.", "Energies are from the valence-band top, and states are counted down to −12 eV, or −17 for S 3p. A shell may have gaps between its marks, so its centre is a mean and needn't be a level. Weight in a distant band can pull a mark far out, and the centre too.", "The shares of the highest filled and the lowest empty state are means over any states that are degenerate with them. Those within 0.3 eV can differ, since a flatter band nearby can outweigh that state.", "The rest of the states lies in shells that aren't named, such as most elements' outer s, or in no orbital, as between the atoms. Most metals' empty p shells aren't projected on, so their neighbours' counts and shares take in part of that weight.", "The remaining notes are on the crystal's structure and ground state.", "r²SCAN's large moments can open a gap in a chalcogenide or pnictide of Fe, Co or Ni that is really a metal, as FeSe is, though a real gap may also be over twice as wide.", "r²SCAN can choose the wrong magnetic order, or give one to a crystal that really has none."], "structure": {"cell": {"a": 11.992, "b": 3.363, "c": 5.825, "beta": 119.85}, "sites": [["Co", "2a", 0, 0, 0], ["Co", "4i", 0.2578, 0, 0.2679], ["S", "4i", 0.1356, 0, 0.4599], ["S", "4i", 0.3608, 0, 0.0252]], "relaxed_in": "r²SCAN", "starting_structure": "a calculated one from the Alexandria database"}, "values": {"filled_shells": {"Co 3d": {"electrons_per_atom": 7.6, "centre_eV": -2.42, "lower_mark_eV": -5.0, "upper_mark_eV": -1.0}, "S 3p": {"electrons_per_atom": 4.6, "centre_eV": -4.34, "lower_mark_eV": -6.8, "upper_mark_eV": -1.2}}, "shares_within_0.3_eV_of_the_valence_band_top_percent": {"S 3p": 57, "Co 3d": 40, "the rest": 4}, "shares_within_0.3_eV_of_the_conduction_band_bottom_percent": {"Co 3d": 79, "S 3p": 16, "the rest": 6}, "shares_of_the_highest_filled_state_percent": {"S 3p": 74, "Co 3d": 24, "the rest": 2}, "shares_of_the_lowest_empty_state_percent": {"Co 3d": 82, "S 3p": 14, "the rest": 5}}, "ground_state": {"method": "r²SCAN", "program": "our DFT code", "energy_above_hull_meV_per_atom": 65, "magnetic_order": "antiferromagnetic"}, "notes_on_the_results": {"notes": ["The remaining notes are on the crystal's structure and ground state.", "The crystal lies 65 meV per atom above another structure of this formula, a measured one (COD 1011005) in space group Fd-3m."]}, "run_times": {"this_property": ["Our DFT code, r²SCAN single point with density of states (14 atoms, 180 k-points, 1,210-point k-mesh for the density of states, spin-polarised): 2.2 min on 16 vCPUs (AMD EPYC)."]}}